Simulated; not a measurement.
{"formula": "RbCoF3", "space_group": "Pm-3m", "property": "the electronic and static permittivities, Born charges and optical vibrations at Γ", "method": {"name": "the dielectric response, starting from the crystal as relaxed in PBE", "program": "our DFT code", "run_in": "PBE", "as_run": ["Our DFT code calculated the response to a field and the vibrations at Γ by perturbation theory in PBE, for the relaxed crystal, in its magnetic order and averaged over that order's domains."], "by_quantity": ["birefringence: PBE, of the electrons alone, at long wavelengths; in size", "refractive index: PBE, of the electrons alone, at long wavelengths"], "in_general": "Perturbation theory gives the electronic permittivity and, except in most magnets, the Born charges. Where it can't take the ground state's functional, another stands in. Harmonic vibrations give the ions' part. Against measurements, r²SCAN's electronic permittivity was typically 5% off (HSE06's 2%), at worst 31% high or 66% low, and the top frequency 3%. Across 120 crystals, r²SCAN's static permittivity was typically 4% off below 20, and 21% above. Our DFT code gives the electrons' response and force constants. A repeat uses VASP. Our own scripts take slopes where runs give only forces or Berry phases, impose symmetry and sum rules, find the modes, and apply Gonze and Lee's formulas.", "caveats": ["In our tests r²SCAN's ε∞ was 7% above measurement in GaAs, but 29% in Cu₂O, whose band edge has d states."]}, "notes": ["Our DFT code calculated the response to a field and the vibrations at Γ by perturbation theory in PBE, for the relaxed crystal, in its magnetic order and averaged over that order's domains."], "caution": "Some of these results are doubtful; see the notes after them.", "structure": {"cell": {"a": 4.175}, "sites": [["Rb", "1a", 0, 0, 0], ["Co", "1b", 0.5, 0.5, 0.5], ["F", "3c", 0, 0.5, 0.5]], "relaxed_in": "PBE", "starting_structure": "a calculated one from the Materials Cloud three-dimensional crystals database, as copied in the data set Massive Atomic Diversity"}, "values": {"electronic_permittivity": 3.09, "static_permittivity": 8.4, "refractive_index": 1.757, "birefringence": 0, "lowest_optical_vibration_at_Γ_in_cm⁻¹": 114, "highest_vibration_at_Γ_without_the_longitudinal_shift_in_cm⁻¹": 326, "highest_vibration_at_Γ_with_the_longitudinal_shift_in_cm⁻¹": 412}, "notes_on_the_results": {"notes": ["Electronic permittivity ε∞, with the ions held: 3.09. Well below the gap and above the vibrations, the mean gives a refractive index of 1.757. In PBE, whose gaps are usually too narrow, the least direct gap is only 0.74 eV, so the index and the figures that follow from it may be too large. In our tests r²SCAN's ε∞ was 7% above measurement in GaAs, but 29% in Cu₂O, whose band edge has d states.", "Born charges in e, as means over directions: Rb +1.27, Co +2.42, F −1.23 (principal values −1.97, −0.86 and −0.86).", "Static permittivity, with the ions free and the cell held: 8.39. Of the 5.30 that the ions add to the mean, 3.04 comes from the vibration at 212 cm⁻¹ (kinetic energy 65% F and 35% Co), 1.14 from that at 114 cm⁻¹ (57% Rb, 27% Co and 16% F) and 1.12 from that at 326 cm⁻¹ (91% F). The polar vibrations' mean frequency, weighted by what each adds and taken over inverse squares, is 179 cm⁻¹.", "Optical vibrations at Γ, without the longitudinal shift, in cm⁻¹: 114* (×3), 182 (×3), 212* (×3), 326* (×3). Those marked * are infrared-active. The lowest one's kinetic energy is 57% Rb, 27% Co and 16% F, and the highest one's 91% F. With the field that a long polar wave brings, the highest frequency in any direction is 412 cm⁻¹, and that vibration's kinetic energy is 76% F and 23% Co."], "on_the_method": {"caveats": ["In PBE, whose gaps are usually too narrow, the least direct gap is only 0.74 eV, so the index and the figures that follow from it may be too large."]}}, "run_times": {"this_calculation": ["Our DFT code, PBE DFPT Γ-point phonons, permittivity and Born charges with their ground state (10 atoms, 320 k-points, 384-point k-mesh for the field's response in a reduced basis, spin-polarised): 6.8 min on 16 vCPUs (Intel Xeon)."]}}